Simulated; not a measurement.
{"formula": "Sc3AsTe2", "space_group": "C2/c", "property": "band gap", "method": {"name": "HSE06, without phonons or spin–orbit coupling", "program": "dft", "known_error": "In our tests HSE06 closed several narrow gaps, of up to 0.3 eV, and an optical one of 0.75 eV. A zero can also be false where the real crystal has a lower symmetry."}, "notes": ["The calculation keeps the crystal's symmetry, so it could miss a gap that needs orbitals or charges to order, or atoms to pair."], "values": {"band_gap_eV": 0.0, "band_gap_with_spin_orbit_eV": null}, "structure": {"cell": {"a": 7.12, "b": 12.177, "c": 7.008, "beta": 109.81}, "sites": [["Sc", "4c", 0.25, 0.25, 0], ["Sc", "8f", 0.2081, 0.071, 0.4939], ["As", "4e", 0, 0.9091, 0.25], ["Te", "4e", 0, 0.259, 0.25], ["Te", "4e", 0, 0.5802, 0.25]], "relaxed_in": "r²SCAN", "starting_structure": "a calculated one from the Alexandria database"}, "ground_state": {"method": "r²SCAN", "program": "dft", "energy_above_hull_meV_per_atom": 60, "band_gap_eV": 0.0, "band_gap_with_spin_orbit_eV": 0.0, "magnetic_order": "none"}, "notes_on_the_results": {"notes": ["HSE06 with spin–orbit coupling wasn't run, since so plain a metal would have no gap with it either.", "The remaining notes are on the crystal's structure and ground state.", "Another structure of this formula, one from Alexandria in space group C2/m, lies 19 meV per atom below the crystal."]}, "run_times": {"this_property": ["HSE06 single point with band energies (12 atoms, 4×4×4 k-mesh, bands at 8 k-points): 45 s on 16 vCPUs (AMD EPYC)."]}}